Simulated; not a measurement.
{"formula": "Sn4SI6", "space_group": "C2/m", "property": "electric field gradients and quadrupole couplings", "method": {"name": "r²SCAN+rVV10", "program": "dft", "known_error": "In our tests on 74 crystals, 83 quadrupole couplings of various elements lay typically 10% from the measured ones, and within 25% four times in five, though small ones can be far off."}, "notes": ["The gradients are for atoms at rest. Vzz is the tensor's principal value of largest size. A coupling is the size of eQVzz/h, for the isotope's tabulated quadrupole moment Q (Stone, IAEA, INDC(NDS)-0833, 2021). A site's number counts its element's sites in the structure's order.", "Spin–orbit coupling is left out, which can move the gradients at and beside Sn and I. In our tests it moved some heavy elements' by next to nothing, and Bi's in Bi₂Se₃ by over half.", "The remaining notes are on the crystal's structure and ground state.", "The gap of a halide in r²SCAN+rVV10 is typically 25 to 35% too narrow, by our tests.", "With spin–orbit coupling a gap in r²SCAN+rVV10 is usually too narrow, so it needn't be nearer the real one than the gap without."], "caution": "Some of these results are doubtful; see the notes after them.", "structure": {"cell": {"a": 14.187, "b": 4.409, "c": 25.246, "beta": 93.5}, "sites": [["Sn", "4i", 0.0359, 0, 0.2161], ["Sn", "4i", 0.1306, 0, 0.4834], ["Sn", "4i", 0.2048, 0, 0.6457], ["Sn", "4i", 0.2783, 0, 0.084], ["S", "4i", 0.2768, 0, 0.5518], ["I", "4i", 0.0611, 0, 0.899], ["I", "4i", 0.1377, 0, 0.3347], ["I", "4i", 0.3197, 0, 0.8179], ["I", "4i", 0.3568, 0, 0.9744], ["I", "4i", 0.3979, 0, 0.2519], ["I", "4i", 0.4307, 0, 0.4176]], "relaxed_in": "r²SCAN+rVV10", "starting_structure": "a measured one from the Crystallography Open Database"}, "values": {"sites": {"Sn1": {"Vzz_1e21_V_per_m2": 4.84, "asymmetry": 0.08}, "Sn2": {"Vzz_1e21_V_per_m2": -15.4, "asymmetry": 0.39}, "Sn3": {"Vzz_1e21_V_per_m2": -11.5, "asymmetry": 0.02}, "Sn4": {"Vzz_1e21_V_per_m2": -3.14, "asymmetry": 0.32}, "S": {"Vzz_1e21_V_per_m2": 2.0, "asymmetry": 0.28, "isotope": "33S", "quadrupole_coupling_size_MHz": 3.35, "highest_NQR_line_MHz": 1.7}, "I1": {"Vzz_1e21_V_per_m2": -19.8, "asymmetry": 0.94, "Vzz_axis": "at 60° to its shortest bond (to Sn)", "isotope": "127I", "quadrupole_coupling_size_MHz": 330, "highest_NQR_line_MHz": 88.0}, "I2": {"Vzz_1e21_V_per_m2": -17.6, "asymmetry": 0.71, "Vzz_axis": "at 76° to its shortest bond (to Sn)", "isotope": "127I", "quadrupole_coupling_size_MHz": 293, "highest_NQR_line_MHz": 81.1}, "I3": {"Vzz_1e21_V_per_m2": -24.6, "asymmetry": 0.21, "Vzz_axis": "at 83° to its shortest bond (to Sn)", "isotope": "127I", "quadrupole_coupling_size_MHz": 408, "highest_NQR_line_MHz": 121}, "I4": {"Vzz_1e21_V_per_m2": 16.2, "asymmetry": 0.12, "Vzz_axis": "along c", "isotope": "127I", "quadrupole_coupling_size_MHz": 269, "highest_NQR_line_MHz": 80.5}, "I5": {"Vzz_1e21_V_per_m2": -26.5, "asymmetry": 0.1, "Vzz_axis": "at 85° to its shortest bond (to Sn)", "isotope": "127I", "quadrupole_coupling_size_MHz": 441, "highest_NQR_line_MHz": 132}, "I6": {"Vzz_1e21_V_per_m2": -17.1, "asymmetry": 0.14, "Vzz_axis": "at 81° to its shortest bond (to Sn)", "isotope": "127I", "quadrupole_coupling_size_MHz": 285, "highest_NQR_line_MHz": 85.1}}}, "ground_state": {"method": "r²SCAN+rVV10", "program": "dft", "energy_above_hull_meV_per_atom": 4, "magnetic_order": "none"}, "notes_on_the_results": {"notes": ["By Löwdin's projections, I1's p orbital along the axis of Vzz holds 1.84 electrons, and the two across it 1.69 each on average; I3's p orbital along the axis of Vzz holds 1.90 electrons, and the two across it 1.69 each on average; I5's p orbital along the axis of Vzz holds 1.91 electrons, and the two across it 1.69 each on average. These counts move charge from anions to cations, so they compare only between sites with like neighbours, and to about 0.03 electron. In our tests such counts followed large changes of a gradient, but not always those of about 10%.", "Where the asymmetry is near 1, Vzz's sign and axis say little.", "The remaining notes are on the crystal's structure and ground state.", "The ground state's band edges weren't searched for again with spin–orbit coupling, so its gap with that may be too wide."]}, "run_times": {"this_property": ["r²SCAN+rVV10 single point with electric field gradients (22 atoms, 48 k-points): 27 s on 16 vCPUs (AMD EPYC).", "r²SCAN+rVV10 single point (22 atoms, 48 k-points): 38 s on 16 vCPUs (Intel Xeon).", "Together these used 17 vCPU-minutes."]}}